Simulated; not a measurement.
{"formula": "Y2Ir2ZnAl", "space_group": "Ibam", "property": "Mössbauer parameters", "of": {"nucleus": "193Ir"}, "method": {"name": "r²SCAN", "program": "dft", "known_error": "These runs use's own PAW data, which differ from the ground state's."}, "notes": ["Spin–orbit coupling is left out, which can move the gradients at and beside Ir. In our tests it moved some heavy elements' by next to nothing, and Bi's in Bi₂Se₃ by over half."], "values": {"sites": {"Ir": {"isomer_shift_mm_per_s": 1.9, "quadrupole_splitting_mm_per_s": -1.56, "Vzz_1e21_V_per_m2": -10.0, "asymmetry": 0.23, "Vzz_axis": "at 48° to its shortest bond (to Al)"}}}, "structure": {"cell": {"a": 5.711, "b": 14.11, "c": 5.751}, "sites": [["Y", "8j", 0.2361, 0.1719, 0], ["Ir", "8j", 0.2324, 0.3861, 0], ["Zn", "4a", 0, 0, 0.25], ["Al", "4b", 0.5, 0, 0.25]], "relaxed_in": "r²SCAN", "starting_structure": "a calculated one from the Alexandria database"}, "ground_state": {"method": "r²SCAN", "program": "dft", "energy_above_hull_meV_per_atom": 45, "magnetic_order": "none"}, "notes_on_the_results": {"notes": ["The parameters are for atoms at rest. Velocities are for the γ ray of 73 keV. The splitting has the sign of eQVzz, for the ground level's tabulated quadrupole moment Q of +751 mb (Stone, IAEA, INDC(NDS)-0833, 2021).", "By Löwdin's projections in the DFT code, Ir's d orbitals hold 8.31 electrons, and dxy + dx²−y² − (dxz + dyz)/2 − dz² is −0.01, with z along the axis of Vzz. These counts move charge from anions to cations, so they compare only between sites with like neighbours, and to about 0.03 electron. A positive imbalance makes Vzz more positive, but uneven p orbitals, which aren't counted, often outweigh it.", "The isomer shift is against Ir metal, from the density at the nucleus by a straight line that is fitted to the measured shifts of 7 sites. So few sites make the known error itself unsure, and five of them are complex ions, which we calculated in salts of our own choice."]}, "run_times": {"this_property": ["r²SCAN single point with electric field gradients (12 atoms, 864 k-points): 1.9 min on 4 vCPUs (Intel Xeon).", "r²SCAN single point with electric field gradients on a coarser k-mesh as a check (12 atoms, 432 k-points): 21 s on 4 vCPUs (Intel Xeon).", "r²SCAN single point (12 atoms, 432 k-points): 14 s on 16 vCPUs (AMD EPYC).", "Together these used 13 vCPU-minutes."]}}